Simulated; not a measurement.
{"step": "Al(CH3)* → Al* + CH3*", "face": "Ni(111)", "about": "Part of a network of reactions for the thermal atomic layer deposition of Ni on itself. The slab was cut from the crystal at rev-vdW-DF2's lattice (a = 3.497 Å), and is 6.1 Å thick, with its lowest 50% of atoms held. It's a magnet in rev-vdW-DF2, with up to 0.7 μB on an atom, and the learned potentials that proposed its structures take no spin. In rev-vdW-DF2's tests of this slab with Cl, CO and an adatom, a finer k-mesh than the energies' moved an energy of adsorption by up to 0.01 eV (0.8%), a wider cell (where the site was the same) by 0.007 eV (0.4%), and more held layers by 0.01 eV (0.6%), where the percentages are of those energies' mean size. r²SCAN+rVV10 makes the clean slab a stronger magnet than rev-vdW-DF2 does (0.81 μB an atom against 0.65), and can stand apart on it: counted from CH₄ and H₂, it puts a C atom 0.48 eV higher, against at most 0.13 on the pure metals without spin.", "method": "Plane-wave PAW DFT in our DFT code. rev-vdW-DF2 made the structures and vibrations, from starts that learned potentials proposed, and r²SCAN+rVV10, optB88-vdW and RPBE are single points on those structures. optB88-vdW is close kin to rev-vdW-DF2, so their agreement shows little, and RPBE has no dispersion, so it binds large fragments too weakly. A star marks what is adsorbed. Each fragment is alone in its cell on a clean face, where a film that grows is crowded and rough. Energies are electronic, with no zero-point energy unless they say so. The slab is Ni64, with its lowest 32 atoms held, in a cell of 0.85 nm² by 22.5 Å, with a dipole correction. Its k-mesh is 2×2 shifted for structures and 3×3 shifted for energies, which are extrapolated from a Gaussian smearing of 0.2 eV. Each energy had a search for lower electronic states. rev-vdW-DF2's also tested for a magnet, and the other methods have spin only where it found one. Wavenumbers are with the slab held still, so by the reduced mass the stretch of a bond to one of its atoms is too low, by up to about half where that atom is much the lighter. Reactants and products are each at their lowest found, and apart, from runs that aren't among those timed here. Atoms count as bonded within 1.22 times the sum of their covalent radii plus 0.1 Å, and hollows of different stacking aren't told apart.", "search": "The learned potential PET-MAD began 18 scans and 40 guesses with the bonds half made, and refined the lowest, which it also tried at 24 other places. Another learned potential climbed from 32 copies of the lowest tops. DFT tried 3 of the lowest paths, and a lower one may exist. Moves between sites and conformers are taken to be faster than the step. One calculator jumped between all these structures, which is the likely cause of any warning on its trajectory's energy.", "known_errors": ["Against 15 barriers of small molecules on Ru, Rh, Ir and NiAl, derived from measurements (three are those of functionals that match molecular beams, one of them RPBE), the mean absolute error was 0.41 eV (46% of the mean size) in rev-vdW-DF2, 0.50 (55%) in r²SCAN+rVV10, 0.35 (39%) in optB88-vdW and 0.16 (18%) in RPBE. On average rev-vdW-DF2 put the 7 from the gas 0.56 eV (77%) too low, the 5 splittings on the surface 0.29 eV (31%) too low and the 3 recombinations 0.28 eV (22%) too high. In rev-vdW-DF2, 29 differences between them of over 0.2 eV (0.87 on average) were 58% off, and 86% had the right sign. So rev-vdW-DF2 missed our pass mark (0.2 eV and 25%, with differences under 50% off and 85% right in sign). RPBE met it. Trends between faces are barely tested. No measured case had a halogen, a precursor or a large ligand, or was on Mo or a silicide.", "In all 26 whole reactions that were checked against tabulated enthalpies (of metal halides, carbonyls and RuO₄), all four methods put the way from the gaseous precursor to the film too far uphill, by a mean 1.6 to 1.9 eV a molecule (47% to 57% of the mean size). Their spread doesn't show this error, and how it's shared among the steps is unknown.", "A random 162 steps were searched again on PET-MAD alone, about three times as hard and from another seed. In rev-vdW-DF2 its top was over 0.1 eV lower (about 14% of a typical barrier) in 24, and that much higher in 11. Only 10 of the lower ones were converged saddles that lead to the products, and those were at most 0.5 eV lower.", "As a test of the program alone, VASP made r²SCAN+rVV10 single points on the same structures for 1099 steps of smaller fragments without spin. Its barriers differed from our DFT code's by a mean 0.004 eV (0.6% of their mean size), and by at most 0.03."], "outcome": "The top is a saddle that was converged on DFT's forces, with a negative curvature along its mode. DFT relaxations from its two sides gave the structures before and after it. Those could stop at 0.05 eV/Å, so either may be a shelf and no true minimum.", "top_above_the_reactants_eV": {"rev-vdW-DF2": 1.26, "r²SCAN+rVV10": 1.34, "optB88-vdW": 1.28, "RPBE": 1.57, "range": "0.31 eV, 23% of their mean size (0.08 eV without RPBE)"}, "reaction_energy_eV": {"rev-vdW-DF2": 0.59, "r²SCAN+rVV10": 0.6, "optB88-vdW": 0.68, "RPBE": 1.1, "range": "0.51 eV, 69% of their mean size (0.09 eV without RPBE)", "signs": "agree"}, "rates": {"about": "By transition-state theory, at kT/h over the highest in free energy of the top and the two sides, with no tunnelling, diffusion or count of equivalent paths. Where two fragments meet, a constant is per site, and is to be multiplied by both coverages. The adsorbate's atoms vibrate harmonically on a rigid slab, with imaginary modes and those under 50 cm⁻¹ raised to that, which understates the entropy of what is loosely bound.", "°C": [200, 300, 400], "forward": {"rev-vdW-DF2_zero_point_change_to_the_top_eV": -0.04, "rev-vdW-DF2_prefactor_over_the_top_at_300_°C_per_s": "9.2e+11", "log10_rate_constant_per_s": {"rev-vdW-DF2": [-1.0, 1.2, 2.8], "r²SCAN+rVV10": [-1.9, 0.5, 2.2], "optB88-vdW": [-1.2, 1.1, 2.7], "RPBE": [-4.3, -1.5, 0.5], "range": [3.3, 2.7, 2.3], "range_without_RPBE": [0.9, 0.7, 0.6]}}, "backward": {"rev-vdW-DF2_zero_point_change_to_the_top_eV": 0.01, "rev-vdW-DF2_prefactor_over_the_top_at_300_°C_per_s": "1.9e+13", "log10_rate_constant_per_s": {"rev-vdW-DF2": [6.0, 7.3, 8.2], "r²SCAN+rVV10": [5.3, 6.7, 7.7], "optB88-vdW": [6.8, 8.0, 8.8], "RPBE": [8.2, 9.1, 9.7], "range": [2.9, 2.4, 2.0], "range_without_RPBE": [1.5, 1.3, 1.1]}}}, "in_rev-vdW-DF2": {"apart": {"Al(CH3)*": "Al to 3 Ni", "Al*": "Al to 3 Ni", "CH3*": "C to 3 Ni"}, "along_the_path": {"before": {"eV_against_the_top_on_the_structures_mesh": -1.24, "parting_Al1–C2_Å": 1.95, "bonded": "Al to 3 Ni"}, "top": {"eV_against_the_top_on_the_structures_mesh": 0.0, "parting_Al1–C2_Å": 2.55, "bonded": "Al to 4 Ni; C to 1 Ni"}, "after": {"eV_against_the_top_on_the_structures_mesh": -0.58, "parting_Al1–C2_Å": 4.4, "bonded": "Al to 3 Ni; C to 3 Ni"}}, "at_the_top": {"bonds_to_the_slab_Å": {"Al1–Ni(s)": [2.27, 2.27, 2.58, 2.74], "C2–Ni(s)": [1.98]}, "own_bonds_Å": {"C2–H3": 1.1, "C2–H4": 1.1, "C2–H5": 1.13}, "bader_charge_e": 0.82, "bader_charges_e": {"Al1": 1.2, "C2": -0.29, "H3": 0.03, "H4": 0.03, "H5": -0.14}, "work_function_eV": {"clean": 5.33, "with_it": 4.61}, "d_band_centre_of_the_bonded_atoms_when_clean_eV": -1.46, "moment_of_the_cell_μB": {"clean": 41.45, "with_it": 40.26}, "largest_move_of_a_slab_atom_Å": 0.29, "wavenumbers_cm-1": "96i 92 102 105 185 296 409 602 631 1196 1321 1375 2595 2928 3003", "structure_Å": "Al1 0.00 0.00 1.79; C2 -2.16 1.28 2.25; H3 -2.16 2.35 2.51; H4 -3.12 0.81 2.52; H5 -1.43 0.84 3.00; Ni(s) -0.83 -1.05 -0.05; Ni(s) -1.98 1.14 0.29; Ni(s) 1.66 -0.97 0.07; Ni(s) 0.49 1.23 -0.06"}}, "run_times": ["a search for a fragment's poses with the learned potential PET-MAD (69 atoms): 186 s on 16 vCPUs (AMD EPYC).", "a search for a step's saddles with the learned potential PET-MAD (69 atoms): 770 s on 16 vCPUs (AMD EPYC).", "rev-vdW-DF2 search for a saddle and its ends in our DFT code, with the learned potential PET-MAD choosing the steps (69 atoms): 1,284 s on 16 vCPUs (AMD EPYC).", "rev-vdW-DF2 relaxation of a slab in our DFT code (64 atoms): 78 s on 16 vCPUs (AMD EPYC).", "rev-vdW-DF2 single point on a slab in our DFT code, with a search for lower electronic states, 3 runs (64 to 69 atoms): 145 to 527 s each on 16 vCPUs (AMD EPYC, Intel Xeon).", "r²SCAN+rVV10 single point on a slab in our DFT code, with a search for lower electronic states, 2 runs (64 to 69 atoms): 550 to 775 s each on 16 vCPUs (Intel Xeon).", "optB88-vdW single point on a slab in our DFT code, with a search for lower electronic states, 2 runs (64 to 69 atoms): 158 to 343 s each on 16 vCPUs (AMD EPYC, Intel Xeon).", "RPBE single point on a slab in our DFT code, with a search for lower electronic states, 2 runs (64 to 69 atoms): 123 to 316 s each on 16 vCPUs (AMD EPYC, Intel Xeon).", "searches for saddles and their ends with a learned potential, and not DFT (69 atoms): 27 s on one shared H100.", "rev-vdW-DF2 force constants of an adsorbate by finite differences in our DFT code (69 atoms): 565 s on 16 vCPUs (AMD EPYC)."]}